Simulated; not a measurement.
{"formula": "LaIr2B2", "space_group": "Fddd", "property": "surface energy and work function", "of": {"face": "(0 1 0)", "termination": "B, with LaIr2 at 0.69 Å beneath it as cut"}, "method": {"name": "r²SCAN on a slab", "program": "dft", "known_error": "In our r²SCAN tests, work functions were 0.2 eV too low on average and up to 0.7 (37 faces of 16 crystals), and five elements' mean surface energies within 21% of measurement; compounds' are untested."}, "notes": ["The surface stress is rough: in our test on one face of a metal, it went from 0.8 to 1.9 N/m with the mesh and the thickness.", "The slab is bare and stoichiometric. A learned potential (PET-OMat) chose its cut and starting positions, from which r²SCAN relaxed it. A reconstruction may have been missed, and no other thickness was tried.", "The values leave out spin–orbit coupling."], "values": {"surface_energy_J_per_m2": 1.61, "work_function_eV": 3.98, "tensile_surface_stress_averaged_over_directions_N_per_m": 2.5, "outer_atoms_move_out_from_slab_middle_A": {"B": -0.13}}, "structure": {"origin_choice": 2, "cell": {"a": 6.117, "b": 9.429, "c": 10.633}, "sites": [["La", "8a", 0.125, 0.125, 0.125], ["Ir", "16g", 0.125, 0.125, 0.4944], ["B", "16f", 0.125, 0.4481, 0.125]], "relaxed_in": "r²SCAN", "starting_structure": "a calculated one from the Open Quantum Materials Database", "slab": {"atoms": 30, "thickness_A": 14.1, "surface_cell": {"a": 6.12, "b": 6.13, "gamma": 119.9}}}, "ground_state": {"method": "r²SCAN", "program": "dft", "energy_above_hull_meV_per_atom": 0, "magnetic_order": "none"}, "notes_on_the_results": {"notes": ["The cut breaks 18.5 La–B (3.05 to 3.48 Å), 12.3 Ir–B (2.17 Å), 12.3 La–Ir (3.08 Å), 6.2 Ir–Ir (2.81 Å) and 6.2 La–La (3.87 Å) bonds per nm², for the two new faces together."]}, "run_times": {"this_property": ["The learned potential PET-OMat, first guess at the structure, which DFT may not use (10 atoms): 7 s on 4 vCPUs (Intel Xeon).", "The learned potential PET-OMat, screening and relaxations of candidate slabs, 3 runs (at most 112 atoms): from 37 s (1 face) to 2.5 min (13 faces) on 16 vCPUs, summing to 3.8 min.", "r²SCAN relaxation in a fixed cell, 3 runs (30 atoms, cell with vacuum): from 34 s (49 k-points, 5 steps) to 55 s (42 k-points, 6 steps) on 16 vCPUs (AMD EPYC), summing to 2.2 min.", "r²SCAN single point, 6 runs: from 20 s (10 atoms, 1,134 k-points) to 58 s (30 atoms, 100 k-points, cell with vacuum) on 16 vCPUs (AMD EPYC), summing to 3.8 min.", "Together these used 2.6 vCPU-hours.", "These runs were for 3 cuts of its faces together."]}}